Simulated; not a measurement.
{"formula": "La5Au2In", "space_group": "I4/mcm", "property": "relaxed structure and formation energy", "method": {"name": "r²SCAN", "program": "our DFT code", "known_error": "On alloys and other crystals with few anions or none in our tests, it missed measured formation enthalpies by 0.05 eV per atom and volumes by 1.5% on average. Its competing phases and elements may have used any of our builds. Put on one zero, their energies agreed within 0.13 meV per atom in nine of ten, but about one magnetic run in fifty ended in another state."}, "notes": ["A learned potential took the relaxation's first steps, and DFT finished it. No distortion of lower symmetry was looked for, except any that an order of spins or orbitals brings, so the crystal may be unstable against one.", "The values with spin–orbit coupling rest on a further run, with no atom moved and the spins started along c. All the others leave it out. In our tests on six compounds, our DFT code and VASP differed by 0.01 eV per atom on average in the coupling's effect on the formation energy.", "The hull is built from a list of measured and predicted phases of these elements, in the same method. Most of those were relaxed by a learned potential and then loosely by DFT, which in a few left the potential's cell as it was.", "In our tests the cohesive energies of 22 transition metals missed by 0.4 eV per atom on average, and a compound carries its elements' errors in proportion.", "The states at the Fermi level are averaged over about 0.1 eV.", "A label such as La1 counts that element's sites, in the structure's order.", "The formation energy is relative to double hcp La, fcc Au and tetragonal In.", "Our list of phases has no other structure of this formula, so none was compared."], "caution": "Some of these results are doubtful; see the notes after them.", "values": {"formation_energy_eV_per_atom": -0.636, "energy_above_hull_meV_per_atom": 12, "cohesive_energy_eV_per_atom": 4.25, "band_gap_eV": 0.0, "states_at_fermi_level_per_eV_per_atom": 0.96, "unenhanced_sommerfeld_coefficient_mJ_per_K2_per_mol_of_atoms": 2.27, "density_g_per_cm3": 8.0, "volume_Å3_per_atom": 31.21, "magnetic_order": "ferromagnetic", "kind_of_order_is_decided_in_this_method": true, "net_moment_μB_per_formula_unit": 1.09, "formation_energy_with_spin_orbit_eV_per_atom": -0.658, "band_gap_with_spin_orbit_eV": 0.0, "states_at_fermi_level_with_spin_orbit_per_eV_per_atom": 0.96, "dimensions_of_bonding": 3, "is_polar": false, "nearest_neighbours_Å": {"La–Au": 3.2, "La–In": 3.5}, "neighbours": {"La1": "4 Au at 3.29 Å, 2 In at 3.50 Å and 8 La at 3.77 Å", "La2": "3 Au at 3.20 Å, 2 In at 3.51 Å and 7 La at 3.70 to 4.05 Å", "Au": "8 La (6 at 3.20 and 2 at 3.29 Å) and 1 Au at 3.22 Å", "In": "10 La (2 at 3.50 and 8 at 3.51 Å)"}, "lowest_mixture_of_other_formulas": [{"formula": "La2Au", "space_group": "Pnma", "share_of_atoms": 0.5, "formation_energy_eV_per_atom": -0.632, "structure_is_from": "the Materials Project"}, {"formula": "La5In3", "space_group": "I4/mcm", "share_of_atoms": 0.333, "formation_energy_eV_per_atom": -0.547, "structure_is_by_analogy": true}, {"formula": "LaAu", "space_group": "Cmcm", "share_of_atoms": 0.167, "formation_energy_eV_per_atom": -0.9, "structure_is_from": "the Materials Project"}], "energy_above_that_mixture_meV_per_atom": 12}, "structure": {"cell": {"a": 8.444, "c": 14.006}, "sites": [["La", "4c", 0, 0, 0], ["La", "16l", 0.1572, 0.6572, 0.1444], ["Au", "8h", 0.3651, 0.8651, 0], ["In", "4a", 0, 0, 0.25]], "relaxed_in": "r²SCAN", "before_relaxation": {"source": "a calculated one from the Alexandria database", "space_group": "I4/mcm", "cell": {"a": 8.513, "c": 13.697}, "sites": [["La", "4c", 0, 0, 0], ["La", "16l", 0.1577, 0.6577, 0.1451], ["Au", "8h", 0.3661, 0.8661, 0], ["In", "4a", 0, 0, 0.25]]}}, "notes_on_the_results": {"notes": ["The relaxed crystal is itself among the listed phases, one from Alexandria.", "DFT often gives a metal weak moments that the real one lacks, so this one's may not be real."]}, "run_times": {"relaxation_and_ground_state": ["The learned potential PET-MAD, first guess at the structure, which DFT may not use (16 atoms): 19 s on 4 vCPUs (AMD EPYC).", "Our DFT code, r²SCAN single point, 5 runs (16 atoms): from 20 s (75 k-points, light settings) to 2.7 min (75 k-points, spin-polarised, light settings) on 4 vCPUs (Intel Xeon), summing to 6.6 min.", "Our DFT code, r²SCAN single point, 5 runs (16 atoms): from 18 s (200 k-points) to 52 s (75 k-points, spin-polarised, light settings) on 16 vCPUs (AMD EPYC), summing to 2.5 min.", "Our DFT code, r²SCAN relaxation, 2 runs (16 atoms, 75 k-points): 14 s (6 steps) and 25 s (spin-polarised, 4 steps) on 16 vCPUs (AMD EPYC).", "Our DFT code, r²SCAN single point with band energies (16 atoms, 200 k-points, bands at 61 k-points, spin-polarised): 65 s on 16 vCPUs (AMD EPYC).", "Our DFT code, r²SCAN single point with density of states (16 atoms, 75 k-points, 600-point k-mesh for the density of states, spin-polarised): 32 s on 16 vCPUs (AMD EPYC).", "Our DFT code, r²SCAN+SOC single point with density of states (16 atoms, 75 k-points, 600-point k-mesh for the density of states): 2.5 min on 16 vCPUs (AMD EPYC).", "Together these used 2.4 vCPU-hours."]}}